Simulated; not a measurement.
{"formula": "Ta2N3", "space_group": "Pnma", "property": "Seebeck coefficient against doping and temperature", "of": {"carriers": "holes"}, "method": {"name": "Boltzmann equation at a constant relaxation time, on r²SCAN's bands with spin–orbit coupling", "program": "The DFT code and BoltzTraP2 26.3.1", "known_error": "In our tests on six undoped semimetals at 300 K, it had the wrong sign in four, and missed the measured coefficients by 9 to 177 μV/K. In later tests with the DFT code on ScAs and WSi₂, whose bands overlap by over 1 eV, it had the right signs, and missed their small coefficients by up to 7 μV/K. Our only test on a doped crystal whose bands overlap by over 0.1 eV in r²SCAN was Cu₃SbSe₄, which is really a semiconductor, and there it missed measured coefficients by up to 340 μV/K. Our checks add no k-points between the lines that a note describes, so a value can occasionally be off by several times what they show, above all where many bands cross near an edge, as in a supercell."}, "notes": ["Each mass is that of one parabolic band with as many holes and the same conductivity or Seebeck coefficient. Those are of the holes alone, and count the undoped crystal's own among them.", "The values without an axis are for grains of all orientations side by side.", "While one sign of carrier conducts, the coefficient depends on how the relaxation time changes with energy, and not on its length. The second set of values has scattering in proportion to the density of states, which in doped crystals missed measurements by more, nearly always falling short, and sometimes had the wrong sign. Among undoped semimetals it had the measured sign in CoSi, NbP, NbAs, TaAs and ScAs, but on r²SCAN's bands not in Fe₂VAl.", "Doping only moves the Fermi level in the static crystal's bands, which is crude at 10²¹ per cm³. Phonon drag and polarons are left out, and whether the crystal can be so doped or so heated isn't calculated."], "caution": "Some of these results are doubtful; see the notes after them.", "values": {"net_doping_per_cm3": [1e+18, 1e+19, 1e+20, 1e+21], "seebeck_coefficient_microvolt_per_K": {"300 K": [5, 5, 5, 4], "600 K": [11, 11, 11, 10], "900 K": [17, 17, 17, 15]}, "seebeck_coefficient_with_scattering_by_density_of_states_microvolt_per_K": {"300 K": [13, 13, 13, 13], "600 K": [26, 26, 26, 23], "900 K": [40, 40, 40, 37]}, "seebeck_coefficient_by_axis_microvolt_per_K": {"a": {"300 K": [0, 0, 0, -1], "600 K": [-3, -3, -3, -4], "900 K": [-5, -5, -6, -7]}, "b": {"300 K": [5, 5, 4, 3], "600 K": [11, 11, 11, 8], "900 K": [18, 18, 18, 14]}, "c": {"300 K": [14, 14, 14, 16], "600 K": [35, 35, 35, 38], "900 K": [54, 54, 54, 54]}}, "conductivity_over_relaxation_time_1e18_per_ohm_m_s": {"300 K": [130, 130, 130, 140], "600 K": [130, 130, 130, 140], "900 K": [130, 130, 130, 130]}, "conductivity_over_relaxation_time_by_axis_1e18_per_ohm_m_s": {"a": {"300 K": [110, 110, 110, 110], "600 K": [110, 110, 110, 110], "900 K": [110, 110, 110, 110]}, "b": {"300 K": [230, 230, 230, 230], "600 K": [220, 220, 220, 230], "900 K": [220, 220, 220, 220]}, "c": {"300 K": [57, 57, 58, 62], "600 K": [60, 60, 60, 65], "900 K": [64, 64, 64, 70]}}, "undoped_seebeck_coefficient_microvolt_per_K": {"300 K": 5, "600 K": 11, "900 K": 17}, "undoped_seebeck_coefficient_with_scattering_by_density_of_states_microvolt_per_K": {"300 K": 13, "600 K": 26, "900 K": 40}, "undoped_seebeck_coefficient_by_axis_microvolt_per_K": {"a": {"300 K": 0, "600 K": -3, "900 K": -5}, "b": {"300 K": 5, "600 K": 11, "900 K": 18}, "c": {"300 K": 14, "600 K": 35, "900 K": 54}}, "undoped_conductivity_over_relaxation_time_1e18_per_ohm_m_s": {"300 K": 130, "600 K": 130, "900 K": 130}, "undoped_conductivity_over_relaxation_time_by_axis_1e18_per_ohm_m_s": {"a": {"300 K": 110, "600 K": 110, "900 K": 110}, "b": {"300 K": 230, "600 K": 220, "900 K": 220}, "c": {"300 K": 57, "600 K": 60, "900 K": 64}}, "undoped_carriers_of_each_sign_per_cm3": {"300 K": 6.3e+21, "600 K": 6.3e+21, "900 K": 6.2e+21}, "fermi_level_below_the_valence_band_top_eV": {"300 K": [0.36, 0.36, 0.36, 0.4], "600 K": [0.36, 0.36, 0.37, 0.4], "900 K": [0.37, 0.37, 0.37, 0.41]}, "conductivity_mass_in_electron_masses": {"300 K": [3.5, 3.5, 3.5, 3.6], "600 K": [3.5, 3.5, 3.5, 3.6], "900 K": [3.5, 3.5, 3.5, 3.5]}, "seebeck_mass_in_electron_masses": {"300 K": [1.7, 1.7, 1.6, 1.5], "600 K": [1.7, 1.7, 1.7, 1.6], "900 K": [1.7, 1.7, 1.7, 1.6]}, "highest_power_factor_over_relaxation_time_1e10_W_per_m_K2_s": {"300 K": null, "600 K": 1.5, "900 K": 3.9}, "doping_at_that_power_factor_per_cm3": {"300 K": null, "600 K": 1e+17, "900 K": 1e+17}, "seebeck_coefficient_at_that_power_factor_microvolt_per_K": {"300 K": null, "600 K": 11, "900 K": 17}, "overlap_of_these_bands_eV": 1.35}, "structure": {"cell": {"a": 8.19, "b": 2.981, "c": 8.148}, "sites": [["Ta", "4c", 0.021, 0.25, 0.1869], ["Ta", "4c", 0.1938, 0.25, 0.5051], ["N", "4c", 0.121, 0.25, 0.9515], ["N", "4c", 0.2802, 0.25, 0.1998], ["N", "4c", 0.4535, 0.25, 0.8747]], "relaxed_in": "r²SCAN", "starting_structure": "a calculated one from the Materials Cloud three-dimensional crystals database, as copied in the data set Massive Atomic Diversity"}, "ground_state": {"method": "r²SCAN", "program": "dft", "energy_above_hull_meV_per_atom": 55, "magnetic_order": "none"}, "notes_on_the_results": {"notes": ["The undoped crystal's own electrons and holes change the coefficient by 10 μV/K or more up to 10²¹ per cm³ at 300 K, up to 10²¹ at 600 K and up to 10²¹ at 900 K, and the second set's often at heavier doping and lower temperature too. Those values hang on the overlap, and on giving electrons and holes the same relaxation time. r²SCAN can close a real gap. HSE06 gives these bands no gap.", "The bands have an overlap of 1.35 eV, against an overlap of 1.35 eV without spin–orbit coupling. A narrow gap or an overlap can change much with the method, and these results with it.", "Within 0.3 eV of their top, the valence bands have maxima at a point near k = (0, 0.43, 0.46) (2 valleys). Here k is in the reciprocal axes of the conventional cell. Valleys with a barrier of under 15 meV between them count as one. Where two bands cross, the interpolation can make the crossing look like a valley.", "The sums count the calculated bands' states within 1.2 eV of the band edges, with BoltzTraP2's limit on the Fermi function's argument (fd._FD_XMAX) set to 60. For the second set, our script finds the mean squared velocity at each energy in bins of 0.005 meV, on up to eight randomly shifted k-meshes.", "BoltzTraP2 interpolated the bands from 2,185 k-points that symmetry leaves distinct, and misses further points in and around the overlap by about 1 meV. The crystal's lattice planes lie up to 8.2 Å apart, so each k-point near a band edge was put on a line of 12 across the zone, at right angles to those planes. As a check, the sums were repeated with lines of half as many, and with a Fourier series that is smoother from one line to the next, and on a coarser mesh of the interpolated bands, each time with other random shifts. That changes the given tables of Seebeck coefficients and conductivities by 3% or less, with a coefficient's size taken as at least 86 μV/K and at most 500. Any that it changes by over 5%, or doesn't give, is null, as is an axis's coefficient wherever its conductivity is. So is any mass or power factor that rests on one, or itself changes by over 10%, or whose best doping isn't settled.", "If the real crystal has a gap, even HSE06 may leave it too narrow or closed, since the structure was relaxed without one, which can move the bonds that set it.", "The undoped values hang on the overlap, and the coefficient above all on the assumption that electrons and holes have the same relaxation time.", "The highest power factor is sought among the dopings of 10¹⁷ to 10²¹ per cm³ that give the coefficient the carriers' own sign, and leave the Fermi level within 0.5 eV of the overlap. At 600 and 900 K it is still rising at one of those limits. At 600 and 900 K its coefficient is under 100 μV/K in size, so the carriers' own conduction of heat would leave a poor thermoelectric."]}, "run_times": {"this_property": ["r²SCAN+SOC single point with band energies, 13 runs (20 atoms, 264 k-points): from 36 s (bands at 50 k-points) to 7.8 min (bands at 231 k-points) on 16 vCPUs, summing to 28 min.", "BoltzTraP2, band interpolation and Boltzmann transport, 4 runs (20 atoms, 13 bands): from 39 s to 2.2 min (both of those: 2,185 irreducible k-points) on 4 vCPUs, summing to 6.0 min.", "BoltzTraP2, band interpolation and search for valleys (20 atoms, 13 bands, 806 irreducible k-points): 27 s on 4 vCPUs (AMD EPYC).", "Together these used 7.9 vCPU-hours."]}}